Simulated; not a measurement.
{"formula": "GdPdBi", "space_group": "F-43m", "property": "relaxed structure and ground state", "method": {"name": "r²SCAN", "program": "dft", "spin_orbit_shift_from": {"band gap": "r²SCAN+SOC", "formation energy": "r²SCAN+SOC"}, "in_general": "The crystal is relaxed with density functional theory in a plane-wave PAW code, using r²SCAN, a meta-GGA functional, with spin. DFT starts from a learned potential's guess (PET-MAD or PET-OMat) where that lies near the starting structure, and from the starting structure too where the guess goes far. A few collinear magnetic orders are tried wherever a moment survives, and the relaxation keeps the starting symmetry unless such an order lowers it. All this is at 0 K, for perfectly ordered crystals, without zero-point energy, spin–orbit coupling, a Hubbard U or long-range dispersion forces."}, "structure": {"cell": {"a": 6.729}, "sites": [["Gd", "4a", 0, 0, 0], ["Pd", "4c", 0.25, 0.25, 0.25], ["Bi", "4b", 0.5, 0.5, 0.5]], "relaxed_in": "r²SCAN", "starting_structure": "a calculated one from the Materials Project", "before_relaxation": {"space_group": "F-43m", "cell": {"a": 6.736}, "sites": [["Gd", "4a", 0, 0, 0], ["Pd", "4c", 0.25, 0.25, 0.25], ["Bi", "4b", 0.5, 0.5, 0.5]]}}, "values": {"volume_Å3_per_atom": 25.39, "density_g_per_cm3": 10.31, "formation_energy_eV_per_atom": -1.018, "cohesive_energy_eV_per_atom": 4.49, "band_gap_eV": 0.23, "least_direct_gap_eV": 0.23, "formation_energy_with_spin_orbit_eV_per_atom": -0.984, "band_gap_with_spin_orbit_eV": 0.11, "magnetic_order": "antiferromagnetic", "net_spin_moment_μB_per_formula_unit": 0.0, "largest_atomic_spin_moment_μB": 7.07}, "notes_on_the_results": {"notes": ["Relaxed GdPdBi: space group F-43m, 3 atoms in the primitive cell, 25.39 Å³ per atom, 10.31 g/cm³", "Neighbours: Gd has 4 Pd at 2.91 Å and 6 Bi at 3.36 Å. Pd has 4 Bi at 2.91 Å and 4 Gd at 2.91 Å. Bi has 4 Pd at 2.91 Å and 6 Gd at 3.36 Å.", "Formation energy: −1.018 eV per atom, from ferromagnetic hcp Gd (space group P6_3/mmc), fcc Pd (space group Fm-3m, ferromagnetic in r²SCAN, unlike the real metal; the moments lower it by about 10 meV per atom) and rhombohedral Bi (space group R-3m).", "Magnetism: antiferromagnetic, with no net moment. Spins are opposed in half of the Gd–Gd pairs at 4.76 Å and in all at 6.73 Å. The spins form alternating (111) layers, 3.9 Å apart. The moments within atomic spheres, whose radii are about 0.4 of each atom's shortest bond and so grow with it, are Gd ±7.07 μB.", "This is the lowest state found from four collinear starts. On the structure relaxed from parallel spins, rougher runs with fewer k-points give the states these energies in meV per Gd, by the share of Gd–Gd pairs that are opposed: this order (half at 4.76 Å and all at 6.73 Å), −8.3; 2/3 at 4.76 Å and 1/3 at 6.73 Å, −4.6; 2/3 at 4.76 Å and none at 6.73 Å, −3.4; parallel, 0. With the full k-points, and relaxed only where that promised a gain, this state lies 8.5 meV per Gd below parallel spins. This order promised next to none, so its structure is the one to which the parallel start relaxed.", "Band gap (r²SCAN): 0.23 eV, direct. That is in the zone of the magnetic cell, which is twice as large as the crystal's primitive cell and folds its bands.", "Band gap in r²SCAN, with spin–orbit coupling: 0.11 eV, against 0.23 eV without it. The gaps alone don't show whether the coupling has inverted the bands.", "Spin moments in μB with the coupling (and without it, on the same k-mesh), started from the ground state's own along c: Gd 7.04 (7.07). Orbital moments aren't counted.", "In r²SCAN the coupling raises the formation energy by 0.034 eV per atom, to −0.984."]}, "run_times": {"this_calculation": ["r²SCAN single point, 7 runs (spin-polarised): from 4 s (3 atoms, 5×5×5 k-mesh) to 22 s (12 atoms, 128 k-points, light settings) on 4 vCPUs (AMD EPYC), summing to 61 s.", "r²SCAN single point (6 atoms, 1,372 k-points, spin-polarised): 12 s on 16 vCPUs (AMD EPYC).", "r²SCAN relaxation (3 atoms, 8×8×8 k-mesh, spin-polarised, 4 steps): 8 s on 4 vCPUs (AMD EPYC).", "r²SCAN relaxation (3 atoms, 14×14×14 k-mesh, spin-polarised, 3 steps): 9 s on 16 vCPUs (AMD EPYC).", "r²SCAN single point with band energies, 3 runs (6 atoms, 1,372 k-points, spin-polarised): from 13 s (bands at 14 k-points) to 29 s (bands at 98 k-points) on 16 vCPUs (AMD EPYC), summing to 61 s.", "r²SCAN+SOC single point with band energies (6 atoms, 108 k-points, bands at 9 k-points): 2.1 min on 4 vCPUs (AMD EPYC).", "r²SCAN+SOC single point with band energies (6 atoms, 108 k-points, with a search for the band edges over many further k-points): 7.5 min on 16 vCPUs (Intel Xeon).", "Together these used 2.6 vCPU-hours."]}}